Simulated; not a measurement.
{"formula": "Mg2GaVO6", "space_group": "R3", "property": "electronic permittivity and Born charges", "method": {"name": "HSE06 perturbation theory, with the ions held, on the structure from r²SCAN", "program": "dft", "known_error": "In our tests of HSE06 on 19 crystals without moments, the electronic permittivity was typically 2% from the measured one, and at worst 35% too low."}, "notes": ["The indices and the reflectance, at normal incidence, hold well below the gap and above the vibrations, and the polarisability is by Clausius and Mossotti's relation. A single permittivity is a mean over directions, and the single index and the reflectance follow from the mean electronic permittivity. The principal indices are listed lowest first, and the birefringence is their spread.", "Tensors have x along a and y in the plane of a and b, and a Born tensor is that of the atom at its site's listed position, with a row for each direction of the field. An element's sites are numbered in the structure's order.", "The structure's stability wasn't tested in HSE06.", "The remaining notes are on the crystal's structure and ground state.", "In our tests on thirteen oxides of pentavalent V, the gap in r²SCAN was from 13% narrower than the measured one to 30% wider, and more often wider."], "values": {"electronic_permittivity": 4.36, "refractive_index": 2.09, "principal_refractive_indices": [2.037, 2.114, 2.114], "birefringence": 0.077, "reflectance_below_the_gap": 0.124, "electronic_polarisability_Å3_per_formula_unit": 12.6, "electronic_permittivity_tensor": [[4.47, 0, 0], [0, 4.47, 0], [0, 0, 4.15]], "born_charges_e": [{"site": "Mg1", "mean": 2.21, "tensor": [[2.11, 0.49, 0], [-0.49, 2.11, 0], [0, 0, 2.43]]}, {"site": "Mg2", "mean": 2.1, "tensor": [[2.39, -0.26, 0], [0.26, 2.39, 0], [0, 0, 1.53]]}, {"site": "Ga", "mean": 3.68, "tensor": [[3.69, -0.81, 0], [0.81, 3.69, 0], [0, 0, 3.65]]}, {"site": "V", "mean": 5.3, "tensor": [[5.82, 0.61, 0], [-0.61, 5.82, 0], [0, 0, 4.27]]}, {"site": "O1", "mean": -2.27, "tensor": [[-2.3, -1.18, 0.68], [-1.09, -2.68, 0.84], [0.71, 0.96, -1.84]]}, {"site": "O2", "mean": -2.16, "tensor": [[-2.57, 0.19, -0.64], [0.13, -1.8, 0.29], [-0.67, 0.32, -2.12]]}]}, "structure": {"cell": {"a": 5.047, "c": 13.56}, "sites": [["Mg", "3a", 0, 0, 0], ["Mg", "3a", 0, 0, 0.4943], ["Ga", "3a", 0, 0, 0.7234], ["V", "3a", 0, 0, 0.21], ["O", "9b", 0.0047, 0.3748, 0.9326], ["O", "9b", 0.0438, 0.682, 0.77]], "relaxed_in": "r²SCAN", "starting_structure": "a calculated one from the Alexandria database"}, "ground_state": {"method": "r²SCAN", "program": "dft", "energy_above_hull_meV_per_atom": 101, "magnetic_order": "none"}, "run_times": {"this_property": ["HSE06 single point (10 atoms, 50 k-points): 12 s on 16 vCPUs (Intel Xeon).", "HSE06 DFPT permittivity and Born charges with their ground state (10 atoms, 50 k-points, further k-points of its own for the field's response): 31 s on 16 vCPUs (Intel Xeon).", "Together these used 11 vCPU-minutes."]}}